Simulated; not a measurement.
{"formula": "Ca3YAs3", "space_group": "P2_13", "property": "spin–orbit splittings at the band edges", "method": {"name": "r²SCAN with spin–orbit coupling", "program": "dft", "known_error": "In our tests on 11 semiconductors with no atom heavier than tellurium, r²SCAN's split-off energies were typically 5% under the measured ones (in Carrier and Wei, arXiv:cond-mat/0403409), while its gaps are usually too narrow, and its spin splittings have had only one test against measurement (Sakano et al., arXiv:1205.3005)."}, "notes": ["The bands, and so the gap, were made self-consistent with spin–orbit coupling, with no atom moved.", "Coordinates of k are in the reciprocal axes of the conventional cell.", "The remaining notes are on the crystal's structure and ground state.", "The gap in r²SCAN is typically 20 to 30% too narrow, by our tests."], "values": {"r²SCAN_gap_without_the_coupling_eV": 1.36, "r²SCAN_gap_with_the_coupling_eV": 1.27, "valence_top_at": "Γ", "conduction_bottom_at": "near k = (0.29, 0, 0)", "valence_split_off_energy_eV": 0.25, "valence_spin_splitting_meV": 0, "conduction_spin_splitting_meV": 5}, "structure": {"cell": {"a": 8.872}, "sites": [["Ca", "4a", 0.0667, 0.0667, 0.0667], ["Ca", "4a", 0.5707, 0.5707, 0.5707], ["Ca", "4a", 0.8141, 0.8141, 0.8141], ["Y", "4a", 0.3152, 0.3152, 0.3152], ["As", "12b", 0.0058, 0.2495, 0.38]], "relaxed_in": "r²SCAN", "starting_structure": "a guess, made by putting other elements into another crystal's structure, and relaxing or resizing it with learned potentials"}, "ground_state": {"method": "r²SCAN", "program": "dft", "energy_above_hull_meV_per_atom": 4, "magnetic_order": "none"}, "notes_on_the_results": {"notes": ["Without the coupling, the valence edge at Γ is a threefold level. With it, the edge there is fourfold, counting spins, and a twofold level lies 247 meV lower, which is the split-off energy.", "Without the coupling, the conduction edge isn't a threefold level that lies clear of the other bands, so it gets no split-off energy.", "Spins at the valence edge: the band's two branches lie within 1 meV of each other. At Γ the level is fourfold, or nearly, so no one linear coefficient describes it.", "Spins at the conduction edge: the band's two branches lie 5.4 meV apart. The edge lies 0.148 Å⁻¹ from X, where time reversal makes them meet, and 22 meV lower than the band there. That is more than the splitting, so the edge has been moved by something else, and no linear coefficient describes it."]}, "run_times": {"this_property": ["r²SCAN+SOC single point with band energies (28 atoms, 3×3×3 k-mesh, with a search for the band edges over many further k-points): 2.9 min on 16 vCPUs (AMD EPYC)."]}}